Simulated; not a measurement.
{"formula": "Ti2CP", "space_group": "P6_3/mmc", "property": "optical response and colour of a metal", "method": {"name": "r²SCAN", "program": "dft", "known_error": "In our tests on 21 metals, its reflectance near 633 nm missed the measured one by 4 percentage points in the median, but by 19 to 28 in copper, TiN and AuAl₂, and in an earlier test by 38 in VN."}, "notes": ["The spectrum is that of independent particles, without local fields or spin–orbit coupling. The free electrons' damping isn't calculated, but taken as 0.1 eV. The transitions between bands are smeared by 0.1 eV, and their lifetimes, which would smooth peaks and dips, are left out.", "A reflectance is a flat surface's at normal incidence, and the colour is that of its mirror reflection in daylight. They and ε are means over polarisations. The film is free-standing and has that mean ε, and the sunlight is AM1.5G. The sphere is far smaller than the wavelength, and a value for a range is a mean over photon energy.", "The lowest plasmon is taken as the first energy at which ε₁ rises through zero with an ε₂ under 2, or under 5 if that zero is sharp. The strongest peak of energy loss can lie far higher. Over 8 eV ε₁ often grazes zero, so the plasmon can be many eV wide, and another zero could have counted. Its energy hasn't been tested against measurement."], "structure": {"cell": {"a": 3.198, "c": 11.387}, "sites": [["Ti", "4f", "1/3", "2/3", 0.6021], ["C", "2a", 0, 0, 0], ["P", "2c", "1/3", "2/3", 0.25]], "relaxed_in": "r²SCAN", "starting_structure": "a calculated one, made by putting other elements into a structure from the Materials Project or the Crystallography Open Database and relaxing it with the learned potential PET-OMat"}, "values": {"unscreened_plasma_energy_of_free_electrons_eV": 4.22, "least_unscreened_plasma_energy_over_polarisations_eV": 3.38, "polarisation_of_plasmon_and_onset": "across c", "lowest_plasmon_eV": 20.47, "interband_onset_eV": null, "reflectance_percent": {"450 nm": 47, "550 nm": 47, "633 nm": 47, "650 nm": 46}, "permittivity_at_633_nm": {"ε1": 8.4, "ε2": 19}, "interband_ε2": {"0.5 eV": 19, "0.75 eV": 14, "1 eV": 14, "1.25 eV": 16, "1.5 eV": 18, "2 eV": 18, "3 eV": 16, "5 eV": 11}, "colour_CIELAB": {"L*": 74, "a*": 1, "b*": 0, "C*": 1}, "sunlight_absorbed_by_an_opaque_piece_percent": 50, "daylight_through_a_10_nm_film_percent": 24, "width_of_hyperbolic_range_eV": 0.0, "absorption_of_a_small_sphere_in_water_um2_per_um3": {"400 to 700 nm": 11, "700 to 1350 nm": 6.4}, "mean_interband_ε2_from_800_to_2500_nm": 16}, "ground_state": {"method": "r²SCAN", "program": "dft", "energy_above_hull_meV_per_atom": 20, "magnetic_order": "none"}, "notes_on_the_results": {"notes": ["The free electrons' plasma energy is 4.22 eV (4.6 across c and 3.4 along c). The plasmon is given for light polarised across c, where the crystal conducts best. That polarisation's ε₁ first rises through zero at 1.16 eV, but with an ε₂ of 13 that is too damped to count as a plasmon. The lowest zero that is sharp, or has little loss, is the plasmon at 20.47 eV.", "Up to 8 eV, the mean ε₂ of the transitions between bands has a local peak of 19 at 1.9 eV. For light polarised across c, the ε₂ of the transitions between bands is already over 1 at 0.3 eV, the lowest energy that is looked at, so no onset is given. A clear window, in which it stays under 1 just above the plasmon, is looked for only where the plasmon lies under 5 eV.", "At 633 nm, by axis, ε is 8.9 + 14i across c and 7.5 + 29i along c. Depending on the polarisation, it reflects 42% across c and 56% along c, a contrast of 14 points.", "The absorption of a small sphere of it in water has no strong, clear peak between 0.5 and 5 eV, but rises to 47 μm² per μm³ by 5 eV. The sphere's plasmon needs ε₁ near −3.5 and a small ε₂.", "From 4.55 eV to 5.37 eV, ε₁ is negative for one polarisation and positive for another, and that is the widest of several such stretches. But to count as hyperbolic it has to be larger in size than ε₂ in both, and no such range is 0.05 eV wide. Within that stretch it comes nearest at 4.88 eV, where ε is −1.8 + 11i across c and 3.5 + 12i along c."]}, "run_times": {"this_property": ["r²SCAN single point with independent-particle optics (8 atoms, 784 k-points, 87 bands, k·p interpolation between the k-points): 62 s on 4 vCPUs (AMD EPYC)."]}}